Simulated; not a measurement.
{"series": "Mo(CH3C(O)CC(CH3)O)(acac)* → Mo(acac)* + CH3C(O)CC(CH3)O* (acac is acetylacetonate, C5H7O2) on Mo(110)", "what_changes": "the layer that covers the face", "about": "These values are gathered from the members' own records, and the series may have further members that aren't given here. A pair of members is compared in the methods that have both. The methods disagree on it if two put it in opposite orders, each by more than any stated margin, and it's otherwise too close to tell if one is within that margin. Signs are counted likewise. A percentage is null where the mean size is within the margin. Agreement between methods doesn't show that they're right.", "quantities": [{"quantity": "the top above the reactants, in eV", "methods_and_checks": ["Plane-wave PAW DFT. rev-vdW-DF2 made the structures and vibrations, from starts that learned potentials proposed, and r²SCAN+rVV10, optB88-vdW and RPBE are single points on those structures. optB88-vdW is close kin to rev-vdW-DF2, so their agreement shows little. RPBE has no dispersion, so it binds large fragments too weakly, to the slab and to each other. A star marks what is adsorbed. Energies are electronic, with no zero-point energy unless they say so. PET-MAD ran with D3 dispersion. A covered cell keeps its whole layer, and no barrier to getting through that is counted. Against 15 barriers of small molecules on Ru, Rh, Ir and NiAl, derived from measurements (three are those of functionals that match molecular beams, one of them RPBE), the mean absolute error was 0.41 eV (46% of the mean size) in rev-vdW-DF2, 0.50 (55%) in r²SCAN+rVV10, 0.35 (39%) in optB88-vdW and 0.16 (18%) in RPBE. On average rev-vdW-DF2 put the 7 from the gas 0.56 eV (77%) too low, the 5 splittings on the surface 0.29 eV (31%) too low and the 3 recombinations 0.28 eV (22%) too high. In rev-vdW-DF2, 29 differences between them of over 0.2 eV (0.87 on average) were 58% off, and 86% had the right sign. So rev-vdW-DF2 missed our pass mark (0.2 eV and 25%, with differences under 50% off and 85% right in sign). RPBE met it. Trends between faces are barely tested. No measured case had a halogen, a precursor or a large ligand, or was on Mo or a silicide. That check is of clean faces. Among spectators only two values were checked, water's binding among O on Ru and CO's barrier to burning among O on Rh (with 0.44 of a layer, against the measured 0.5), and the mean absolute error was 0.18 eV (20% of the mean size) in rev-vdW-DF2, 0.33 (37%) in r²SCAN+rVV10, 0.18 (21%) in optB88-vdW and 0.27 (30%) in RPBE. These are too few for a pass."], "members": [{"member": "none", "rev-vdW-DF2": 1.7, "r²SCAN+rVV10": 1.79, "optB88-vdW": 1.67, "RPBE": 1.63}, {"member": "O*, 20 in the cell, or 11.4 a nm²", "note": "Its own record lists doubts. ", "rev-vdW-DF2": 1.35, "r²SCAN+rVV10": 1.43, "optB88-vdW": 1.31, "RPBE": 1.22}], "agreement": {"margin": 0.05, "all methods but RPBE": {"on_each_member's_sign": {"agree": 2, "disagree": 0}, "on_each_pair's_order": {"agree": 1, "disagree": 0}}, "all methods": {"on_each_member's_sign": {"agree": 2, "disagree": 0}, "on_each_pair's_order": {"agree": 1, "disagree": 0}}, "r²SCAN+rVV10 against rev-vdW-DF2": {"on_each_member's_sign": {"agree": 2, "disagree": 0}, "on_each_pair's_order": {"agree": 1, "disagree": 0}, "mean_difference": 0.085, "mean_absolute_difference_as_percent_of_the_mean_size": 5.6, "mean_absolute_difference_in_changes_between_members_as_percent_of_their_mean_size": 2.9}, "optB88-vdW against rev-vdW-DF2": {"on_each_member's_sign": {"agree": 2, "disagree": 0}, "on_each_pair's_order": {"agree": 1, "disagree": 0}, "mean_difference": -0.035, "mean_absolute_difference_as_percent_of_the_mean_size": 2.3, "mean_absolute_difference_in_changes_between_members_as_percent_of_their_mean_size": 2.9}, "RPBE against rev-vdW-DF2": {"on_each_member's_sign": {"agree": 2, "disagree": 0}, "on_each_pair's_order": {"agree": 1, "disagree": 0}, "mean_difference": -0.1, "mean_absolute_difference_as_percent_of_the_mean_size": 6.6, "mean_absolute_difference_in_changes_between_members_as_percent_of_their_mean_size": 17.1}}}]}